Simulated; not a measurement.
{"formula": "RbNp2F7", "space_group": "Cmmm", "property": "relaxed structure and formation energy", "method": {"name": "r²SCAN", "program": "dft", "known_error": "On compounds of Pa to Cm in our tests, with or without rVV10, it missed over 50 measured formation enthalpies by 0.07 to 0.08 eV per atom and 147 volumes by 2.2% on average."}, "notes": ["A learned potential took the relaxation's first steps, and DFT finished it. No distortion of lower symmetry was looked for, except any that an order of spins or orbitals brings, so the crystal may be unstable against one.", "The hull is built from a list of measured and predicted phases of these elements, in the same method. Most of those were relaxed by a learned potential and then loosely by DFT, which in a few left the potential's cell as it was.", "In our tests the cohesive energies of Th to Cm missed by up to 1 eV per atom.", "A label such as F1 counts that element's sites, in the structure's order.", "The formation energy is relative to bcc Rb, α-Np and F₂ molecules.", "Our list of phases has no other structure of this formula, so none was compared.", "A partly filled 5f shell has several states in r²SCAN, and a calculation can end in one that is up to 0.1 eV per atom above the lowest, with another gap and another ranking of the magnetic orders.", "The moments on neptunium are the spins alone, without the orbital moment, which opposes the spin and is usually as large or larger. The real moments on neptunium, and their order, may be quite different, or they may vanish.", "Neptunium has no stable isotope, so this crystal is radioactive.", "r²SCAN can choose the wrong magnetic order, or give one to a crystal that really has none."], "caution": "Some of these results are doubtful; see the notes after them.", "structure": {"cell": {"a": 7.396, "b": 11.953, "c": 4.557}, "sites": [["Rb", "2a", 0, 0, 0], ["Np", "4j", 0, 0.3065, 0.5], ["F", "2c", 0.5, 0, 0.5], ["F", "4i", 0, 0.2689, 0], ["F", "8q", 0.1902, 0.1431, 0.5]], "relaxed_in": "r²SCAN", "before_relaxation": {"source": "a calculated one from the Alexandria database", "space_group": "Cmmm", "cell": {"a": 7.366, "b": 12.104, "c": 4.582}, "sites": [["Rb", "2a", 0, 0, 0], ["Np", "4j", 0, 0.3095, 0.5], ["F", "2c", 0.5, 0, 0.5], ["F", "4i", 0, 0.2928, 0], ["F", "8q", 0.1872, 0.1451, 0.5]]}}, "values": {"formation_energy_eV_per_atom": -3.844, "energy_above_hull_meV_per_atom": 128, "cohesive_energy_eV_per_atom": 5.41, "band_gap_eV": 1.44, "density_g_per_cm3": 5.71, "volume_Å3_per_atom": 20.14, "magnetic_order": "antiferromagnetic", "kind_of_order_is_decided_in_this_method": true, "net_moment_μB_per_formula_unit": 0.0, "dimensions_of_bonding": 3, "is_polar": false, "nearest_neighbours_Å": {"Np–F": 2.31, "Rb–F": 3.18}, "neighbours": {"Rb": "10 F (8 at 3.18 and 2 at 3.21 Å)", "Np": "7 F at 2.31 to 2.41 Å [NpF₇ pentagonal bipyramid]", "F1": "2 Np at 2.31 Å (180° apart)", "F2": "2 Np at 2.32 Å (158° apart) and 1 Rb at 3.21 Å", "F3": "2 Np at 2.37 and 2.41 Å (111° apart) and 2 Rb at 3.18 Å"}, "shortest_distances_of_other_pairs_Å": {"Np–Np": 3.94}, "lowest_mixture_of_other_formulas": [{"formula": "RbNpF4", "space_group": "Pnma", "share_of_atoms": 0.6, "formation_energy_eV_per_atom": -3.808, "structure_is_from": "Alexandria"}, {"formula": "NpF3", "space_group": "P6_3cm", "share_of_atoms": 0.4, "formation_energy_eV_per_atom": -4.219, "structure_is_by_analogy": true}], "energy_above_that_mixture_meV_per_atom": 128}, "notes_on_the_results": {"notes": ["Through its 7 F, Np shares edges with 2 Np, and corners with 3 Np. That count leaves out Rb.", "A distortion to a lower symmetry strains the crystal by up to 0.7% and shifts atoms by up to 0.08 Å, which is averaged out in the structure that is given.", "Whether the band gap is direct is left open, since the calculated cell, of 20 atoms, is nearly 2 copies of a smaller one, whose bands it folds together. r²SCAN puts the filled 5f levels of neptunium too high and the empty ones too low, so the real gap may be much wider than r²SCAN's, as it was by 1.5 to 2 eV in our tests of three dioxides.", "A further run with spin–orbit coupling isn't counted, since we couldn't show that it has the same state of the electrons.", "The bands are those of the cell of 20 atoms that gives the energy. It is made of copies or near copies of a smaller one, of 10 atoms, but a fresh run in that ended 2.3 meV per atom higher, with a gap of 1.50 eV on its own k-mesh. Such a difference can come from another state of the electrons, from a slight distortion that is lost, or from the k-mesh.", "A further start on the same structure and k-points, with the DFT code's light search for a lower state, ended at the same energy. That search tries few states, and is no full test of this one's stability, so there may be a lower one, with other bands."]}, "run_times": {"relaxation_and_ground_state": ["The learned potential PET-OMat, first guess at the structure, which DFT may not use (10 atoms): 8 s on 4 vCPUs (AMD EPYC).", "r²SCAN single point, 20 runs (spin-polarised): from 10 s (10 atoms, 54 k-points, light settings) to 2.5 min (20 atoms, 30 k-points, light settings) on 4 vCPUs (AMD EPYC), summing to 11 min.", "r²SCAN single point, 7 runs (spin-polarised): from 70 s (40 atoms, 12 k-points, light settings) to 2.6 min (20 atoms, 128 k-points) on 16 vCPUs, summing to 13 min.", "r²SCAN relaxation (10 atoms, 54 k-points, spin-polarised, 8 steps): 44 s on 4 vCPUs (AMD EPYC).", "r²SCAN relaxation, 10 runs (spin-polarised): from 58 s (20 atoms, 24 k-points, 8 steps) to 25 min (20 atoms, 128 k-points, 8 steps) on 16 vCPUs, summing to 66 min.", "r²SCAN single point with band energies, 4 runs (20 atoms, 128 k-points, spin-polarised): from 5.0 min to 13 min (both of those: bands at 69 k-points) on 16 vCPUs (Intel Xeon), summing to 39 min.", "r²SCAN single point with band energies (10 atoms, 36 k-points, bands at 15 k-points, spin-polarised): 70 s on 4 vCPUs (AMD EPYC).", "r²SCAN+SOC single point with band energies, 2 runs (10 atoms, 36 k-points): 78 s (bands at 15 k-points) and 6.2 min (with a search for the band edges over many further k-points) on 16 vCPUs (Intel Xeon).", "r²SCAN single point with a light search for a lower state (20 atoms, 128 k-points, spin-polarised): 11 min on 16 vCPUs (Intel Xeon).", "Together these used 37 vCPU-hours."]}}